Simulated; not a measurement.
{"formula": "La5Sn11", "space_group": "Immm", "property": "optical response and colour of a metal", "method": {"name": "r²SCAN", "program": "dft", "known_error": "In our tests on 21 metals, its reflectance near 633 nm missed the measured one by 4 percentage points in the median, but by 19 to 28 in copper, TiN and AuAl₂, and in an earlier test by 38 in VN."}, "notes": ["The spectrum is that of independent particles, without local fields or spin–orbit coupling. The free electrons' damping isn't calculated, but taken as 0.1 eV. The transitions between bands are smeared by 0.1 eV, and their lifetimes, which would smooth peaks and dips, are left out.", "A reflectance is a flat surface's at normal incidence, and the colour is that of its mirror reflection in daylight. They and ε are means over polarisations. The film is free-standing and has that mean ε, and the sunlight is AM1.5G. The sphere is far smaller than the wavelength, and a value for a range is a mean over photon energy.", "r²SCAN misplaces the f levels of La, so the transitions from or to them are unreliable.", "The lowest plasmon is taken as the first energy at which ε₁ rises through zero with an ε₂ under 2, or under 5 if that zero is sharp. The strongest peak of energy loss can lie far higher. Over 8 eV ε₁ often grazes zero, so the plasmon can be many eV wide, and another zero could have counted. Its energy hasn't been tested against measurement."], "structure": {"cell": {"a": 4.469, "b": 4.576, "c": 46.244}, "sites": [["La", "2a", 0, 0, 0], ["La", "4i", 0, 0, 0.3868], ["La", "4j", 0.5, 0, 0.3064], ["Sn", "2c", 0.5, 0.5, 0], ["Sn", "4i", 0, 0, 0.1334], ["Sn", "4i", 0, 0, 0.2488], ["Sn", "4j", 0.5, 0, 0.0577], ["Sn", "4j", 0.5, 0, 0.1745], ["Sn", "4j", 0.5, 0, 0.4433]], "relaxed_in": "r²SCAN", "starting_structure": "a guess, made by putting other elements into another crystal's structure, and relaxing or resizing it with learned potentials"}, "values": {"unscreened_plasma_energy_of_free_electrons_eV": 3.64, "least_unscreened_plasma_energy_over_polarisations_eV": 1.73, "polarisation_of_plasmon_and_onset": "along a", "lowest_plasmon_eV": 13.18, "interband_onset_eV": null, "reflectance_percent": {"450 nm": 56, "550 nm": 56, "633 nm": 57, "650 nm": 58}, "permittivity_at_633_nm": {"ε1": -3.2, "ε2": 19}, "interband_ε2": {"0.5 eV": 73, "0.75 eV": 49, "1 eV": 40, "1.25 eV": 31, "1.5 eV": 26, "2 eV": 19, "3 eV": 12, "5 eV": 7.8}, "plasmonic_quality_−ε1/ε2_at_633_nm": 0.17, "colour_CIELAB": {"L*": 80, "a*": -1, "b*": 1, "C*": 1}, "sunlight_absorbed_by_an_opaque_piece_percent": 38, "daylight_through_a_10_nm_film_percent": 23, "width_of_hyperbolic_range_eV": 0.0, "absorption_of_a_small_sphere_in_water_um2_per_um3": {"400 to 700 nm": 17, "700 to 1350 nm": 4.7}, "mean_interband_ε2_from_800_to_2500_nm": 41}, "ground_state": {"method": "r²SCAN", "program": "dft", "energy_above_hull_meV_per_atom": 24, "magnetic_order": "none"}, "notes_on_the_results": {"notes": ["The free electrons' plasma energy is 3.64 eV (4.6 along a, 3.9 along b and 1.7 along c). The plasmon is given for light polarised along a, where the crystal conducts best. With the transitions between bands, the lowest plasmon lies at 13.18 eV, where that polarisation's ε₁ rises through zero and ε₂, with the free electrons' part, is 0.24.", "For light polarised along a, the ε₂ of the transitions between bands is already over 1 at 0.3 eV, the lowest energy that is looked at, so no onset is given. A clear window, in which it stays under 1 just above the plasmon, is looked for only where the plasmon lies under 5 eV.", "At 633 nm, by axis, ε is −6.1 + 18i along a, −5.5 + 16i along b and 2.1 + 23i along c. Depending on the polarisation, it reflects 59% along a, 58% along b and 55% along c, a contrast of 5 points by the unrounded values.", "The absorption of a small sphere of it in water has no strong, clear peak between 0.5 and 5 eV, but rises to 69 μm² per μm³ by 5 eV. The sphere's plasmon needs ε₁ near −3.5 and a small ε₂.", "From 0.71 eV to 2.22 eV, ε₁ is negative for one polarisation and positive for another. But to count as hyperbolic it has to be larger in size than ε₂ in both, and no such range is 0.05 eV wide. Within that stretch it comes nearest at 0.92 eV, where ε is −22 + 52i along a, −24 + 44i along b and 7.2 + 38i along c."]}, "run_times": {"this_property": ["r²SCAN single point with independent-particle optics (16 atoms, 121 k-points, 294 bands, k·p interpolation between the k-points): 8.1 min on 4 vCPUs (Intel Xeon)."]}}